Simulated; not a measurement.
{"formula": "BaSr2GaO4F", "space_group": "I4/mcm", "property": "large polarons", "method": {"name": "r²SCAN, by Fröhlich's model and Feynman's solution of it, from the band masses, the Born charges and the vibrations at Γ", "program": "dft", "known_error": "In our tests on six simple semiconductors and halides, the electrons' coupling lay within 20% of the value that follows from measurements in five (listed by Devreese, arXiv:cond-mat/0004497) and was half of it in CuCl (whose measured phonon we took from memory), and holes, edges of d or f bands and compounds of Pb, Bi or Po weren't tested."}, "notes": ["Masses are in electron masses, at the polar phonons' energy from each band edge, and α is the Fröhlich coupling. The model leaves out short-range forces, which can trap a carrier whatever its α.", "Here k is in the reciprocal vectors of the cell that is given.", "The remaining notes are on the crystal's structure and ground state.", "The gap in r²SCAN is typically 20 to 30% too narrow, by our tests."], "values": {"electron_frohlich_coupling": 2.34, "electron_polaron_binding_meV": 125, "electron_polaron_mass_m_e": 0.65, "hole_frohlich_coupling": 6.34, "hole_polaron_binding_meV": null, "hole_polaron_mass_m_e": null, "mean_longitudinal_polar_phonon_meV": 52}, "structure": {"cell": {"a": 6.904, "c": 11.424}, "sites": [["Ba", "4a", 0, 0, 0.25], ["Sr", "8h", 0.1676, 0.6676, 0], ["Ga", "4b", 0, 0.5, 0.25], ["O", "16l", 0.1432, 0.6432, 0.3576], ["F", "4c", 0, 0, 0]], "relaxed_in": "r²SCAN", "starting_structure": "a calculated one from the Materials Cloud three-dimensional crystals database, as copied in the data set Massive Atomic Diversity"}, "ground_state": {"method": "r²SCAN", "program": "dft", "energy_above_hull_meV_per_atom": 0, "magnetic_order": "none"}, "notes_on_the_results": {"notes": ["ε∞ is 3.44 and ε₀ is 14.3, and 1/ε∞ − 1/ε₀, as a mean over directions, is 0.221. The longitudinal polar modes that screen most lie between 31 and 82 meV.", "Electrons, at Γ: the conductivity mass is 0.41, and α uses ⟨√m⟩² = 0.41. Summed over the polar modes, α is 2.34, and with a mean phonon of 52 meV the length √(ħ/2mω) is 13.4 Å. The polaron is bound by 125 meV, and its mass is 0.65.", "Holes, at the zone-boundary point k = (0.5, 0.5, 0): the conductivity mass is 2.6, and α uses ⟨√m⟩² = 3.0. Summed over the polar modes, α is 6.34, and with a mean phonon of 52 meV the length √(ħ/2mω) is 5.0 Å. The polaron is bound by 369 meV, and its mass is 65. With the band's anisotropy, the coupling is taken to add to the polaron's mass as α = 7.72 would in a round band. By direction and band, the masses run from about 1.5 to 11 or more, so one mass stands for them only roughly. The polaron's binding and mass count as no value, since so strongly coupled a carrier may well trap itself and hop, which a large polaron's model doesn't describe. Another valley, 0.14 eV further from the gap, is left out."]}, "run_times": {"this_property": ["r²SCAN DFPT Γ-point phonons, permittivity and Born charges with their ground state (18 atoms, 32 k-points, 64-point k-mesh for the field's response in a reduced basis): 3.3 min on 16 vCPUs (AMD EPYC).", "r²SCAN single point with band energies (18 atoms, 32 k-points, bands at 49 k-points): 5 s on 16 vCPUs (AMD EPYC).", "r²SCAN single point with band energies, 3 runs (18 atoms, 32 k-points): from 4 s (bands at 3 k-points) to 11 s (bands at 42 k-points) on 4 vCPUs (AMD EPYC), summing to 22 s.", "Together these used 56 vCPU-minutes."]}}